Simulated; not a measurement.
{"material": "amorphous SiO₂/largely crystalline HfO₂ with an oxide layer of 75% Ga and 25% Ba", "family": "dipole layers between amorphous silica and largely crystalline hafnia", "design": {"dopant": "Ga", "codopant": "Ba", "share": 25}, "added_cations_1e14_per_cm2": {"Ba": 1.81, "Ga": 5.44}, "method": "Learned potentials made this structure. NEP89 quenched the two films, and PET-MAD relaxed them, and then, with every mass set to 25 u, melted the middle of the stack at 5000 K, held it at 3200 K for 4.5 ps, cooled it to 1400 K in 9 ps and then to 100 K, and relaxed it. r²SCAN at 500 eV (PAW, Γ point, dipole correction) then relaxed it for up to 12 steps, towards 0.12 eV/Å. Atoms tagged 0 stayed where the potentials put them, and those tagged 2 moved as one body. The undoped stacks' and crystalline oxides' values were calculated beforehand in the DFT code, with the same PAW files. A threshold shift is the vacuum step of a blank, which is the same stack with a layer of HfO₂, less this stack's.", "check_against_measurements": "This method missed its check: for six elements, differences between mean shifts were 0.32 V off, where 0.25 was allowed and predicting no change gives 0.44. That supports a large change's direction, and not its size. The other quantities are unchecked. No measured shift was compared for Ba. No measured shift was compared for Ga.", "limits": "There is no silicon channel, gate metal or fixed charge, and the layer was put at the interface by hand. The potentials have no explicit long-range electrostatics. PET-MAD's energies favour large dipoles more than r²SCAN's do, so it probably exaggerates differences between layers. The slab's free faces can set its gap. The melt's height is fixed by an assumed volume for each oxide, which the added thickness mostly repeats.", "note": "This is one small glass. Its step scatters from glass to glass by 0.6 to 1.2 V, depending on the layer, so only the mean of many is a prediction. A state's shares are as the DFT code divides it among the atoms, and another division would give other shares.", "zero_of_the_shifts": "The blank only adds HfO₂ to HfO₂, which should shift nothing, yet its vacuum step lies 0.26 ± 0.05 V from that of the stack with no layer, for an unknown cause. So the zero of these shifts is unsure by about that much, and those from the blank were mostly more negative than the measured ones.", "threshold_shift_of_all_cells_V": {"mean": -0.39, "standard_error": 0.079, "cells": 128, "mean_from_the_stack_with_no_layer": -0.126}, "r2SCAN": {"vacuum_step_hafnia_less_silica_eV": -2.804, "slab_gap_eV": 2.743, "highest_filled_state_shares": {"Si": 0.05, "O": 0.92, "Hf": 0.0, "Ga": 0.0, "Ba": 0.03}, "lowest_empty_state_shares": {"Si": 0.01, "O": 0.47, "Hf": 0.4, "Ga": 0.11, "Ba": 0.01}, "threshold_shift_V": 1.386, "largest_force_left_eV_per_angstrom": 0.106, "dopants": {"Ba": {"effective_coordination_number": 4.21, "oxygen_bond_angstrom": 2.594, "share_of_its_oxygens_on_Si": 0.8, "share_of_its_oxygens_on_Hf": 0.3}, "Ga": {"effective_coordination_number": 4.0, "oxygen_bond_angstrom": 1.869, "share_of_its_oxygens_on_Si": 0.53, "share_of_its_oxygens_on_Hf": 0.42}}, "Si_O_Si_bridges": 40, "oxygens_on_one_Si": 16, "O_O_bonds": 0}, "structure_from_the_learned_potentials": {"cell_angstrom": [10.5, 10.5, 29.0], "elements": "Si O O Si Si Si Si O O Si Si O Si O O O O O O Si O O Si O O O O Si O Si O Si O O O O O O Si O O O Si O Si O Si Si O Si O Si Si O O Si O O O O O O O Si O Si O O O O O O O O O Hf Hf Hf O O O Hf O Hf O Hf O Hf Hf Hf O O O Hf O O Hf Hf O O Hf Hf O O O Hf O O Hf O O Hf O O O O O Hf Hf O O Hf O O Hf O O Hf Hf O O O O O O O O O O O Hf O O O O Ga O O Ga O O O O Ga O Ga Ba O Ga O O Ba Ga", "tags": "0001100000110101011101100110010111110111010011111000110111100100101010101212122222122221221121121121212111221112112121221122122221112112112111221111111111111111111", "positions_angstrom": [[0.76, 0.581, 5.948], [4.452, 4.374, 8.114], [8.65, 3.185, 6.837], [0.472, 5.144, 13.989], [8.739, 5.481, 10.002], [4.683, 7.5, 6.647], [5.706, 1.906, 6.04], [0.191, 9.733, 6.654], [2.17, 0.05, 5.295], [8.631, 1.666, 6.248], [4.993, 7.274, 11.806], [5.775, 8.72, 11.639], [9.533, 9.768, 7.797], [8.48, 7.304, 12.702], [4.379, 6.017, 6.034], [9.886, 6.431, 10.632], [1.183, 1.844, 6.873], [1.694, 1.881, 11.205], [6.016, 3.321, 12.207], [5.583, 1.809, 12.48], [5.341, 3.475, 5.776], [5.702, 10.078, 9.315], [6.811, 4.693, 12.333], [3.704, 10.429, 7.55], [3.813, 7.754, 8.003], [3.833, 7.515, 12.86], [10.163, 9.996, 9.289], [9.352, 4.511, 7.441], [2.787, 3.875, 6.137], [9.948, 7.283, 12.005], [4.206, 8.718, 5.657], [5.165, 0.31, 15.003], [8.016, 9.586, 10.597], [7.963, 4.689, 11.2], [5.862, 1.378, 14.002], [6.339, 0.812, 11.498], [7.197, 1.58, 5.497], [0.843, 1.022, 13.943], [3.178, 4.436, 9.165], [7.378, 4.679, 13.913], [8.646, 0.603, 7.49], [3.561, 3.83, 10.624], [1.56, 3.396, 7.084], [2.054, 3.38, 8.63], [3.253, 7.31, 9.451], [0.482, 6.567, 13.054], [9.555, 10.062, 10.805], [3.201, 2.274, 10.908], [2.411, 8.435, 10.117], [7.62, 7.162, 7.796], [9.89, 1.242, 5.254], [4.726, 0.668, 8.58], [6.45, 9.881, 10.749], [3.981, 1.748, 12.255], [8.622, 8.436, 7.793], [10.173, 1.181, 15.104], [7.589, 6.503, 9.329], [3.847, 1.385, 9.716], [1.732, 5.139, 14.947], [9.582, 4.357, 9.037], [0.354, 4.46, 6.805], [9.694, 0.946, 11.602], [4.675, 0.869, 5.32], [4.265, 4.461, 6.489], [0.23, 3.892, 12.978], [3.661, 10.243, 5.925], [2.483, 5.875, 9.212], [8.454, 5.859, 7.212], [10.314, 8.852, 11.688], [5.608, 1.663, 7.657], [5.955, 6.052, 12.349], [6.298, 7.531, 6.909], [4.824, 5.13, 20.024], [6.568, 1.556, 23.743], [9.358, 10.301, 15.258], [5.13, 1.554, 22.218], [5.906, 1.597, 17.906], [10.385, 5.05, 22.213], [6.242, 10.303, 21.931], [9.012, 5.048, 23.682], [3.716, 6.81, 21.738], [10.38, 1.554, 22.214], [10.092, 1.485, 20.093], [5.127, 8.556, 22.223], [3.714, 10.308, 21.735], [7.715, 10.303, 23.315], [8.974, 3.294, 21.73], [3.518, 6.809, 19.591], [7.718, 6.802, 23.316], [7.718, 3.299, 23.313], [2.398, 8.671, 19.479], [2.217, 6.622, 17.99], [3.756, 8.56, 23.695], [0.97, 5.01, 18.483], [10.001, 5.196, 19.999], [8.968, 6.804, 21.731], [3.626, 10.392, 19.62], [8.852, 10.202, 19.508], [1.316, 8.555, 23.742], [2.149, 3.365, 18.105], [2.465, 6.804, 23.32], [8.798, 3.128, 19.652], [6.251, 3.302, 21.922], [10.483, 10.24, 18.267], [2.598, 0.403, 17.901], [3.528, 3.311, 19.634], [1.001, 3.302, 21.922], [6.573, 5.05, 23.743], [0.952, 1.636, 18.467], [5.232, 10.168, 18.302], [5.036, 6.857, 18.067], [2.467, 3.302, 23.317], [7.668, 1.456, 19.143], [2.3, 5.074, 19.983], [0.994, 6.804, 21.929], [4.82, 8.485, 20.126], [0.992, 10.305, 21.929], [6.31, 8.464, 18.656], [2.463, 10.305, 23.319], [9.008, 8.554, 23.686], [7.558, 8.719, 20.131], [2.466, 0.292, 15.923], [3.758, 1.555, 23.692], [3.723, 3.301, 21.734], [6.144, 5.089, 18.328], [6.243, 6.805, 21.932], [1.321, 5.052, 23.743], [10.379, 8.555, 22.215], [5.134, 5.052, 22.219], [10.124, 3.329, 18.17], [7.668, 6.72, 18.472], [10.132, 8.358, 19.921], [8.964, 10.305, 21.729], [7.852, 9.52, 17.735], [4.879, 1.63, 19.966], [6.568, 8.553, 23.746], [2.334, 1.601, 19.998], [3.762, 10.132, 14.463], [1.316, 1.558, 23.744], [4.472, 1.124, 16.26], [0.965, 8.419, 18.093], [4.983, 3.426, 18.058], [3.762, 5.053, 23.688], [9.008, 1.549, 23.688], [0.764, 1.406, 16.352], [0.36, 2.144, 12.426], [7.329, 4.365, 19.629], [7.977, 7.518, 15.644], [8.226, 6.375, 14.179], [6.204, 9.663, 15.414], [7.02, 2.193, 16.459], [4.566, 6.827, 10.318], [9.269, 2.472, 14.84], [8.94, 6.893, 19.848], [9.623, 5.452, 15.02], [7.88, 3.45, 15.441], [3.296, 6.985, 15.2], [1.756, 8.978, 16.289], [8.726, 6.27, 16.813], [10.261, 6.676, 17.705], [7.534, 4.839, 16.69], [2.405, 9.681, 12.114], [7.94, 9.426, 15.877]]}, "structure_after_r2SCAN": {"cell_angstrom": [10.5, 10.5, 29.0], "elements": "Si O O Si Si Si Si O O Si Si O Si O O O O O O Si O O Si O O O O Si O Si O Si O O O O O O Si O O O Si O Si O Si Si O Si O Si Si O O Si O O O O O O O Si O Si O O O O O O O O O Hf Hf Hf O O O Hf O Hf O Hf O Hf Hf Hf O O O Hf O O Hf Hf O O Hf Hf O O O Hf O O Hf O O Hf O O O O O Hf Hf O O Hf O O Hf O O Hf Hf O O O O O O O O O O O Hf O O O O Ga O O Ga O O O O Ga O Ga Ba O Ga O O Ba Ga", "tags": "0001100000110101011101100110010111110111010011111000110111100100101010101212122222122221221121121121212111221112112121221122122221112112112111221111111111111111111", "positions_angstrom": [[0.76, 0.581, 5.948], [4.452, 4.374, 8.114], [8.65, 3.185, 6.837], [0.564, 5.189, 13.942], [8.77, 5.505, 9.984], [4.683, 7.5, 6.647], [5.706, 1.906, 6.04], [0.191, 9.733, 6.654], [2.17, 0.05, 5.295], [8.631, 1.666, 6.248], [5.047, 7.312, 11.794], [5.818, 8.762, 11.629], [9.533, 9.768, 7.797], [8.552, 7.349, 12.664], [4.379, 6.017, 6.034], [9.924, 6.473, 10.58], [1.183, 1.844, 6.873], [1.748, 1.901, 11.209], [6.077, 3.369, 12.221], [5.646, 1.85, 12.45], [5.341, 3.475, 5.776], [5.716, 10.075, 9.3], [6.873, 4.741, 12.33], [3.704, 10.429, 7.55], [3.813, 7.754, 8.003], [3.898, 7.553, 12.864], [10.185, 10.02, 9.274], [9.352, 4.511, 7.441], [2.787, 3.875, 6.137], [10.013, 7.321, 11.952], [4.206, 8.718, 5.657], [5.267, 0.335, 14.971], [8.055, 9.62, 10.603], [8.035, 4.728, 11.219], [5.968, 1.376, 13.954], [6.376, 0.87, 11.434], [7.197, 1.58, 5.497], [0.953, 1.071, 13.932], [3.181, 4.434, 9.158], [7.451, 4.728, 13.911], [8.646, 0.603, 7.49], [3.602, 3.842, 10.613], [1.56, 3.396, 7.084], [2.054, 3.38, 8.63], [3.278, 7.301, 9.454], [0.548, 6.6, 13.003], [9.596, 10.097, 10.792], [3.251, 2.294, 10.912], [2.446, 8.416, 10.153], [7.62, 7.162, 7.796], [9.89, 1.242, 5.254], [4.726, 0.668, 8.58], [6.489, 9.918, 10.722], [4.041, 1.797, 12.265], [8.622, 8.436, 7.793], [10.281, 1.225, 15.084], [7.595, 6.508, 9.332], [3.868, 1.372, 9.736], [1.811, 5.168, 14.918], [9.582, 4.357, 9.037], [0.354, 4.46, 6.805], [9.746, 0.974, 11.606], [4.675, 0.869, 5.32], [4.265, 4.461, 6.489], [0.297, 3.932, 12.948], [3.661, 10.243, 5.925], [2.499, 5.875, 9.23], [8.454, 5.859, 7.212], [10.372, 8.891, 11.659], [5.608, 1.663, 7.657], [6.024, 6.104, 12.358], [6.298, 7.531, 6.909], [4.948, 5.172, 19.994], [6.676, 1.598, 23.706], [9.477, 10.339, 15.242], [5.237, 1.596, 22.18], [6.027, 1.632, 17.852], [10.493, 5.092, 22.176], [6.35, 10.345, 21.893], [9.12, 5.09, 23.644], [3.824, 6.852, 21.701], [10.488, 1.596, 22.177], [10.208, 1.53, 20.062], [5.235, 8.598, 22.186], [3.822, 10.35, 21.698], [7.823, 10.345, 23.278], [9.082, 3.336, 21.693], [3.648, 6.851, 19.546], [7.826, 6.844, 23.278], [7.826, 3.341, 23.276], [2.525, 8.709, 19.437], [2.344, 6.662, 17.958], [3.864, 8.602, 23.658], [1.103, 5.047, 18.44], [10.135, 5.24, 19.969], [9.076, 6.846, 21.693], [3.745, 10.431, 19.572], [8.967, 10.25, 19.463], [1.424, 8.597, 23.705], [2.284, 3.406, 18.066], [2.573, 6.846, 23.282], [8.915, 3.164, 19.614], [6.359, 3.344, 21.885], [10.616, 10.274, 18.253], [2.727, 0.45, 17.863], [3.657, 3.353, 19.59], [1.109, 3.344, 21.885], [6.681, 5.092, 23.706], [1.077, 1.676, 18.437], [5.357, 10.206, 18.279], [5.167, 6.889, 18.03], [2.575, 3.344, 23.279], [7.793, 1.506, 19.091], [2.423, 5.113, 19.943], [1.102, 6.846, 21.892], [4.944, 8.517, 20.091], [1.1, 10.347, 21.892], [6.441, 8.506, 18.622], [2.571, 10.347, 23.282], [9.116, 8.596, 23.648], [7.668, 8.785, 20.102], [2.57, 0.336, 15.874], [3.866, 1.597, 23.654], [3.831, 3.343, 21.697], [6.279, 5.133, 18.296], [6.351, 6.847, 21.894], [1.429, 5.094, 23.705], [10.487, 8.597, 22.178], [5.242, 5.094, 22.181], [10.253, 3.372, 18.149], [7.799, 6.765, 18.451], [10.247, 8.394, 19.892], [9.072, 10.347, 21.691], [7.981, 9.571, 17.701], [4.998, 1.672, 19.928], [6.676, 8.595, 23.708], [2.455, 1.643, 19.968], [3.867, 10.159, 14.44], [1.423, 1.6, 23.707], [4.588, 1.168, 16.223], [1.096, 8.46, 18.049], [5.124, 3.469, 18.026], [3.869, 5.095, 23.65], [9.116, 1.591, 23.651], [0.864, 1.443, 16.339], [0.413, 2.183, 12.4], [7.458, 4.413, 19.604], [8.089, 7.56, 15.616], [8.326, 6.423, 14.134], [6.305, 9.704, 15.429], [7.133, 2.236, 16.413], [4.605, 6.843, 10.32], [9.377, 2.515, 14.826], [9.089, 6.919, 19.801], [9.717, 5.505, 14.987], [7.978, 3.498, 15.393], [3.433, 6.954, 15.184], [1.889, 9.017, 16.26], [8.86, 6.299, 16.754], [10.378, 6.723, 17.673], [7.645, 4.872, 16.67], [2.452, 9.712, 12.094], [8.052, 9.461, 15.838]]}, "run_times": ["melt and quench of 2 cells with the learned potential PET-MAD, 64 runs (163 atoms): 2,168 to 7,586 s each on 4 vCPUs (AMD EPYC, Intel Xeon).", "r²SCAN relaxation, 128 runs (163 atoms): 116 to 710 s each on 16 vCPUs (AMD EPYC, Intel Xeon).", "HSE06 single point, 4 runs (163 atoms): 454 to 679 s each on 16 vCPUs (AMD EPYC)."]}